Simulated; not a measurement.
{"property": "migration barrier, by several methods", "host": "BeO", "host_structure": "wurtzite", "defect": "interstitial N", "charge": -1, "unpaired_electrons": 0, "definition": "The highest point of the lowest path that was found on which the guest can travel without end in at least one direction, counted from the defect's lowest form (a form is a relaxed local minimum), at a fixed charge and spin. As for diffusion in equilibrium, the path needn't pass through that form, though a guest that starts there has to get out of it first. The guest may take a host atom's site while that atom stays beside it (within 3.3 Å for the lowest form, unless the path has a lower one, and about 4.6 Å on the way, or 0.3 Å more in the larger cell). It leaves out the energy to form the defect, and any trapping at others. That path is r²SCAN's, for travel in all three dimensions. A rough first look in r²SCAN tried the charges +3, +1, −1 and −3. This one was taken as the lowest of those over part of the gap. It needn't be the stable one at a given Fermi level.", "in_every_method": "The structures are r²SCAN's, in fixed supercells on the host's r²SCAN lattice, and the other methods' values are at those. A method shares the doubts of those that it builds on. There is no zero-point, thermal or spin–orbit term, and the two functionals have no added dispersion term. The values are for supercells with no spin polarisation, and a state with opposite moments on two parts of the defect can be lower. A charged cell has a uniform background, and no correction, which would nearly cancel in a barrier.", "check_against_measurements": "The only measured barriers of interstitials in oxides were of H, Li and He in TiO₂, SnO₂ and In₂O₃. The methods agreed far better with each other than with those. The search can miss a lower form or path, which no later method would mend, and a measured barrier can include trapping or be along a harder direction.", "methods": [{"method": "r²SCAN", "program": "dft", "how": "Plane-wave PAW DFT, on the host's r²SCAN lattice, with the supercell fixed and all atoms free. Forms were relaxed from many starts and joined by climbing-image elastic bands, in r²SCAN at 420 eV, in 144 sites with one mean-value k-point. The search then went on from its low forms and hops in 432 sites with the Γ point. In all it took 125 relaxations and 120 bands in r²SCAN. r²SCAN's barrier is from single points on the deciding structures, at 520 eV with one mean-value k-point. Those runs were made earlier, and aren't among the times below.", "known_error": "It missed 5 measured barriers in oxides by 0.42 eV on average (at worst 1.16 too low).", "barrier_eV": 1.69}, {"method": "HSE06", "program": "dft", "how": "r²SCAN's value, plus the change from r²SCAN to HSE06 in self-consistent single points, in 144 sites at 520 eV with one mean-value k-point.", "known_error": "It missed 5 measured barriers in oxides by 0.44 eV on average (at worst 1.17 too low).", "barrier_eV": 1.89}, {"method": "RPA+ on r²SCAN's orbitals", "program": "dft", "how": "r²SCAN's value, plus the change from r²SCAN to exact exchange with random-phase correlation and a local short-range correction, evaluated once on r²SCAN's orbitals. That is for the whole cell of 144 sites at 500 eV, without the cores' correlation, at the one k-point (½, ½, 0).", "known_error": "It missed 5 measured barriers in oxides by 0.47 eV on average (at worst 1.16 too low). Another k-point moved its change by up to 0.24 eV in a test with a small gap, and by 0.03 or less in four others.", "barrier_eV": 1.71, "each_run_with_its_scf": ["17.4 minutes on 32 vCPUs, with 22 GiB", "18.8 minutes on 32 vCPUs, with 22 GiB"]}, {"method": "RPA+ on HSE06's orbitals", "program": "dft", "how": "HSE06's value, plus the change from HSE06 to exact exchange with random-phase correlation and a local short-range correction, evaluated once on HSE06's orbitals. That is for the whole cell of 144 sites at 500 eV, without the cores' correlation, at the one k-point (½, ½, 0).", "known_error": "It missed 5 measured barriers in oxides by 0.47 eV on average (at worst 1.16 too low). Other k-points moved its change by up to 0.05 eV in five hops in Si and Ge.", "barrier_eV": 1.73, "each_run_with_its_scf": ["21.9 minutes on 32 vCPUs, with 28 GiB", "20.1 minutes on 32 vCPUs, with 28 GiB"]}, {"method": "CCSD(T) embedded in RPA+", "program": "dft", "how": "The value in RPA+ on HSE06's orbitals, plus the change when coupled cluster with singles, doubles and perturbative triples replaces it for 30 electrons on and around 1 N, 3 O and 5 Be, in the same cell and at the same k-point. It keeps about 8 to 11 virtual natural orbitals for each occupied one, with an MP2 correction for more. The rest of the crystal stays in RPA+.", "known_error": "It missed 5 measured barriers in oxides by 0.46 eV on average (at worst 1.13 too low). A larger region or more virtual orbitals moved it by up to 0.03 eV in five simple closed-shell hops.", "barrier_eV": 1.77, "each_run_with_its_scf_and_rpa": ["39.7 minutes on 32 vCPUs, with 28 GiB", "38.2 minutes on 32 vCPUs, with 28 GiB"]}], "warnings_in_those_runs": {"correlation_precision": "With these settings, the correlated method runs partly below double precision."}, "structures": {"about": "r²SCAN's places in the smaller cell, in Å, of the atoms near the change, at the minimum and then at the saddle, where like atoms are paired by nearness. The saddle needn't lie beside the minimum, so the arrows needn't show a single hop, and an atom's periodic image may be nearer to the guest than the place that is shown. A star marks CCSD(T)'s region.", "unit_cell_ang": [[2.69, 0.0, 0.0], [-1.345, 2.33, 0.0], [0.0, 0.0, 4.37]], "supercell_ang": [[0.0, 9.319, 0.0], [-8.071, -4.66, 0.0], [0.0, 0.0, 13.109]], "atoms": ["N* 0.00 0.00 0.00 → 0.25 -0.55 0.76", "O* -0.86 -0.49 -0.99 → -0.77 0.03 -0.74", "Be* 1.20 -1.00 0.13 → 1.38 -1.21 0.06", "Be* -0.45 -0.26 -2.41 → -0.42 -0.17 -2.22", "Be* -1.90 -1.10 -0.05 → -1.70 -0.96 0.04", "Be* -0.27 1.54 0.13 → -0.38 1.34 0.04", "Be* -0.32 -0.19 1.62 → -0.55 -0.09 2.06", "O* 1.13 -1.04 1.79 → 1.42 -1.23 1.80", "O* -1.83 -1.06 -2.87 → -1.74 -1.00 -2.76", "O -0.34 1.50 1.79 → -0.46 1.51 1.73", "O -3.18 -0.22 -0.53 → -3.15 -0.22 -0.50", "O -1.78 -2.64 -0.53 → -1.69 -2.52 -0.52", "O -1.76 -1.01 1.62 → -1.89 -0.97 1.73", "O -1.68 2.13 -0.50 → -1.74 2.22 -0.50", "O -0.36 1.35 -2.74 → -0.36 1.39 -2.76", "O 1.05 2.24 -0.52 → 0.98 2.10 -0.52", "O 2.47 -0.22 -0.52 → 2.48 -0.24 -0.56", "Be -3.08 -0.23 -2.19 → -3.05 -0.22 -2.14", "Be -1.74 -2.56 -2.19 → -1.70 -2.52 -2.16", "O 0.99 -0.98 -2.74 → 0.98 -0.98 -2.68", "O 1.00 -2.52 -0.50 → 1.09 -2.64 -0.56", "Be 2.32 1.34 0.02 → 2.31 1.29 0.03", "Be -1.69 2.10 -2.15 → -1.70 2.13 -2.14", "Be 2.38 -0.20 2.27 → 2.46 -0.21 2.26", "Be 1.02 -2.54 2.25 → 1.05 -2.65 2.26", "Be -3.03 1.33 0.03 → -3.04 1.34 0.02", "Be -0.37 -3.29 0.03 → -0.32 -3.26 0.03", "O 2.33 1.35 1.69 → 2.32 1.32 1.69", "O -0.35 -3.29 1.68 → -0.34 -3.29 1.69", "Be 0.97 -2.51 -2.15 → 1.01 -2.55 -2.17", "Be 0.98 2.13 -2.15 → 0.98 2.12 -2.16", "O -0.35 -0.20 3.96 → -0.36 -0.20 3.79", "Be 1.01 2.16 2.27 → 0.95 2.12 2.21", "Be -1.70 -2.52 2.21 → -1.71 -2.50 2.21", "Be 2.33 -0.21 -2.15 → 2.35 -0.21 -2.17", "O -3.05 1.33 -2.70 → -3.04 1.34 -2.70"]}, "run_times": ["r²SCAN single point, in the DFT code, 2 runs (145 atoms): 9 to 10 s each on 16 vCPUs (AMD EPYC).", "HSE06 single point, in the DFT code, 2 runs (145 atoms): 35 to 39 s each on 16 vCPUs (AMD EPYC).", "RPA+ single point on r²SCAN's orbitals, in the DFT code, 2 runs (145 atoms): 1,045 to 1,132 s each on 32 vCPUs (AMD EPYC).", "RPA+ single point on HSE06's orbitals, in the DFT code, 2 runs (145 atoms): 1,211 to 1,313 s each on 32 vCPUs (AMD EPYC).", "CCSD(T) within RPA+ single point on HSE06's orbitals, in the DFT code, 2 runs (145 atoms): 2,294 to 2,385 s each on 32 vCPUs (AMD EPYC)."]}